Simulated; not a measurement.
{"formula": "LiGdF4", "space_group": "I4_1/a", "property": "the electronic and static permittivities, Born charges and optical vibrations at Γ", "method": {"name": "the dielectric response, starting from the crystal as relaxed in PBE", "program": "our DFT code", "run_in": "PBE", "as_run": ["Our DFT code calculated the response to a field and the vibrations at Γ by perturbation theory in PBE, for the relaxed crystal, in its magnetic order."], "by_quantity": ["birefringence: PBE, of the electrons alone, at long wavelengths; in size", "refractive index: PBE, of the electrons alone, at long wavelengths"], "in_general": "Perturbation theory gives the electronic permittivity and, except in most magnets, the Born charges. Where it can't take the ground state's functional, another stands in. Harmonic vibrations give the ions' part. Against measurements, r²SCAN's electronic permittivity was typically 5% off (HSE06's 2%), at worst 31% high or 66% low, and the top frequency 3%. Across 120 crystals, r²SCAN's static permittivity was typically 4% off below 20, and 21% above. Our DFT code gives the electrons' response and force constants. A repeat uses VASP. Our own scripts take slopes where runs give only forces or Berry phases, impose symmetry and sum rules, find the modes, and apply Gonze and Lee's formulas."}, "notes": ["Our DFT code calculated the response to a field and the vibrations at Γ by perturbation theory in PBE, for the relaxed crystal, in its magnetic order."], "structure": {"origin_choice": 2, "cell": {"a": 5.281, "c": 11.058}, "sites": [["Li", "4a", 0, 0.25, 0.125], ["Gd", "4b", 0, 0.25, 0.625], ["F", "16f", 0.1625, 0.0301, 0.7949]], "relaxed_in": "PBE", "starting_structure": "a calculated one, made by putting other elements into a structure from the Materials Project or the Crystallography Open Database and relaxing it with the learned potential PET-OMat"}, "values": {"electronic_permittivity": 2.42, "static_permittivity": 9.0, "refractive_index": 1.555, "birefringence": 0.045, "lowest_optical_vibration_at_Γ_in_cm⁻¹": 119, "highest_vibration_at_Γ_without_the_longitudinal_shift_in_cm⁻¹": 420, "highest_vibration_at_Γ_with_the_longitudinal_shift_in_cm⁻¹": 530}, "notes_on_the_results": {"notes": ["Electronic permittivity ε∞, with the ions held: 2.37 in the plane of a and b and 2.51 along c, with a mean of 2.42. Well below the gap and above the vibrations, the mean gives a refractive index of 1.555, and the birefringence is 0.045, with the higher index for a field along c.", "Born charges in e, as means over directions: Li +1.12, Gd +3.69, F −1.20 (principal values −1.70, −1.19 and −0.72).", "Static permittivity, with the ions free and the cell held: 8.79 in the plane of a and b and 9.44 along c, with a mean of 9.01. Of the 6.59 that the ions add to the mean, 1.98 comes from the vibration at 130 cm⁻¹ (kinetic energy 89% F), 1.44 from that at 185 cm⁻¹ (80% F and 20% Gd) and 1.16 from that at 250 cm⁻¹ (80% F and 16% Gd). The polar vibrations' mean frequency, weighted by what each adds and taken over inverse squares, is 183 cm⁻¹.", "Optical vibrations at Γ, without the longitudinal shift, run from 119 to 420 cm⁻¹, and number 33. The lowest one's kinetic energy is 76% Gd and 23% F, and the highest one's 100% F. With the field that a long polar wave brings, the highest frequency in any direction is 530 cm⁻¹, and that vibration's kinetic energy is 58% Li and 37% F."]}, "run_times": {"this_calculation": ["Our DFT code, PBE DFPT Γ-point phonons, permittivity and Born charges with their ground state (12 atoms, 75 k-points, spin-polarised): 2.2 min on 16 vCPUs (AMD EPYC)."]}}